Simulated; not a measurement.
{"formula": "CoTi5Se10", "space_group": "P-1", "property": "magnetic ground state among collinear orders", "method": {"name": "r²SCAN", "program": "dft", "known_error": "On metals of V to Ni other than oxides and halides in our tests, it told rightly whether a magnet has a net moment or is an antiferromagnet in 82 of 96, made strong magnets' net moments 14% too large on average, and gave moments to 13 of 22 that have no magnetic order. Its competing phases and elements may have used any of our builds. Put on one zero, their energies agreed within 0.13 meV per atom in nine of ten, but about one magnetic run in fifty ended in another state."}, "notes": ["The moments are spins alone, and a site's is that within a sphere whose radius is about 0.4 of its atom's shortest bond.", "A label such as Ti2 counts that element's sites, in the structure's order.", "Plain r²SCAN's moments in the antiferromagnetic metals that we tested were about right where the measured ones are large, but 1 to 2 μB too high where those are about 2 μB or less. Plain r²SCAN also gives moments, small or large, to many metals that have no magnetic order.", "Without a U, r²SCAN can turn an insulating sulfide or selenide with moments into a metal, as r²SCAN did GaV₄S₈ in our tests, though most such metals had no gap in HSE06 either."], "caution": "Some of these results are doubtful; see the notes after them.", "structure": {"cell": {"a": 6.191, "b": 7.011, "c": 8.635, "alpha": 106.59, "beta": 110.89, "gamma": 90.13}, "sites": [["Co", "1a", 0, 0, 0], ["Ti", "1e", 0.5, 0.5, 0], ["Ti", "2i", 0.0912, 0.7054, 0.1999], ["Ti", "2i", 0.3109, 0.1012, 0.6011], ["Se", "2i", 0.0181, 0.9443, 0.6984], ["Se", "2i", 0.1866, 0.4483, 0.7006], ["Se", "2i", 0.2182, 0.3501, 0.1048], ["Se", "2i", 0.3816, 0.8522, 0.0966], ["Se", "2i", 0.4132, 0.7482, 0.4986]], "relaxed_in": "r²SCAN", "starting_structure": "a calculated one from the Materials Project"}, "values": {"magnetic_order": "antiferromagnetic", "kind_of_order_is_decided_in_this_method": true, "net_moment_μB_per_formula_unit": 0.0, "site_moments_μB": {"Co": [1.87, -1.87], "Ti2": [0.08, -0.08]}, "list_of_orders": [{"order": "the ground state's order (spins opposed in all of the Co–Co pairs at 6.19 Å, none at 7.01 Å and all at 8.63 Å)", "energy_meV_per_magnetic_atom": -16.4}, {"order": "spins opposed in none of the Co–Co pairs at 6.19 Å, all at 7.01 Å and all at 8.63 Å", "energy_meV_per_magnetic_atom": -3.6}, {"order": "spins opposed in none of the Co–Co pairs at 6.19 Å, all at 7.01 Å and none at 8.63 Å", "energy_meV_per_magnetic_atom": -3.3}, {"order": "spins opposed in all of the Co–Co pairs at 6.19 Å, none at 7.01 Å and none at 8.63 Å", "energy_meV_per_magnetic_atom": -3.2}, {"order": "parallel spins", "energy_meV_per_magnetic_atom": 0}]}, "ground_state": {"method": "r²SCAN", "program": "dft", "energy_above_hull_meV_per_atom": 2}, "notes_on_the_results": {"notes": ["By their coarse meshes of k-points, the list's energies can be several meV off.", "Spins are opposed in all of the Co–Co pairs at 6.19 Å and in none at 7.01 Å. The spins form alternating (1 0 −1) layers, 5.7 Å apart. With its spins parallel, the net moment is 1.59 μB per formula unit, which counts the spin outside the spheres too.", "This is the lowest state found from nine collinear starts. The list's distances and energies, per Co, are from rougher runs with fewer k-points, on the structure relaxed from parallel spins. With the full k-points, and relaxed only where that promised a gain, this state lies 17.8 meV per Co below parallel spins. Relaxing this order promised next to no gain, so its structure is the one to which the parallel start relaxed. The list leaves out further states, from −2.9 up."]}}